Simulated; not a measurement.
{"formula": "LaAgO2", "space_group": "R-3m", "property": "band gap under pressure", "method": {"name": "r²SCAN, from cells of slightly less and more volume with the shape and atoms relaxed, at 0 K", "program": "dft", "known_error": "In our tests of r²SCAN on nine mostly stiff crystals without moments, the gap's dE/d ln V was on average 1.0 eV from the measured one and its dE/dP 7 meV per GPa, though a soft crystal's error per GPa can be many times that."}, "notes": ["The remaining notes are on the crystal's structure and ground state.", "r²SCAN puts Cu's and Ag's filled d levels too high, so such a compound's gap is typically 0.8 to 1.5 eV too narrow, and can close."], "caution": "Some of these results are doubtful; see the notes after them.", "structure": {"cell": {"a": 3.82, "c": 18.46}, "sites": [["Ag", "3a", 0, 0, 0], ["La", "3b", 0, 0, 0.5], ["O", "6c", 0, 0, 0.1105]], "relaxed_in": "r²SCAN", "starting_structure": "a calculated one from the Materials Project"}, "values": {"gap_slope_with_pressure_meV_per_GPa": 29.9, "gap_slope_with_log_volume_eV": -2.94, "least_direct_gap_slope_with_log_volume_eV": 0.95, "hydrostatic_bulk_modulus_GPa": 98.4}, "ground_state": {"method": "r²SCAN", "program": "dft", "energy_above_hull_meV_per_atom": 23, "band_gap_eV": 3.31, "magnetic_order": "none"}, "notes_on_the_results": {"notes": ["With 2% less and more volume (steps of 0.02 in ln V), and the shape and atoms relaxed, the pressure changes by +2.05 and −1.88 GPa, which is a bulk modulus of 98.4 GPa. Each 1% of volume changes a by 0.38% and c by 0.23%.", "The r²SCAN gap changes by +56 meV when squeezed and by −62 meV when stretched, so dE/d ln V is −2.94 eV and dE/dP is 29.9 meV per GPa.", "The least direct gap changes by −20 meV when squeezed and by +18 meV when stretched, so its dE/d ln V is 0.95 eV and its dE/dP is −9.7 meV per GPa.", "A slope of under 1 eV in the volume is within the method's error, so even its sign is unsure."]}, "run_times": {"this_property": ["r²SCAN relaxation in a fixed cell, 5 runs (4 atoms, 500 k-points): from 5 s (1 step) to 8 s (3 steps) on 4 vCPUs (AMD EPYC), summing to 34 s.", "r²SCAN single point with band energies, 3 runs (4 atoms, 108 k-points, bands at 37 k-points): 5 s each on 4 vCPUs (AMD EPYC), summing to 15 s.", "Together these used 3.3 vCPU-minutes."]}}